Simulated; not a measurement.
{"formula": "Rh2VSn", "space_group": "I4/mmm", "property": "relaxed structure and ground state", "method": {"name": "BLYP", "program": "dft", "in_general": "The crystal is relaxed with density functional theory in a plane-wave PAW code, using BLYP, a GGA functional, with spin. DFT starts from a learned potential's guess (PET-MAD or PET-OMat) where that lies near the starting structure, and from the starting structure too where the guess goes far. A few collinear magnetic orders are tried wherever a moment survives, and the relaxation keeps the starting symmetry unless such an order lowers it. All this is at 0 K, for perfectly ordered crystals, without zero-point energy, spin–orbit coupling, a Hubbard U or long-range dispersion forces."}, "caution": "Some of these results are doubtful; see the notes after them.", "values": {"volume_Å3_per_atom": 16.2, "density_g_per_cm3": 9.62, "formation_energy_eV_per_atom": -0.283, "band_gap_eV": 0.0, "magnetic_order": "antiferromagnetic", "net_spin_moment_μB_per_formula_unit": 0.0, "largest_atomic_spin_moment_μB": 1.36}, "structure": {"cell": {"a": 4.16, "c": 7.488}, "sites": [["Rh", "4d", 0, 0.5, 0.25], ["V", "2a", 0, 0, 0], ["Sn", "2b", 0, 0, 0.5]], "relaxed_in": "BLYP", "starting_structure": "a measured one from the Crystallography Open Database", "before_relaxation": {"space_group": "I4/mmm", "cell": {"a": 4.062, "c": 7.291}, "sites": [["Rh", "4d", 0, 0.5, 0.25], ["V", "2a", 0, 0, 0], ["Sn", "2b", 0, 0, 0.5]]}}, "measured": ["Measured at an unlisted temperature: a = 4.062 Å and c = 7.291 Å (Suits, Solid State Communications 18, 423, 1976; COD 1522974). The relaxed volume is 7.7% larger."], "notes_on_the_results": {"notes": ["Relaxed Rh₂VSn: space group I4/mmm, 4 atoms in the primitive cell, 16.20 Å³ per atom, 9.62 g/cm³", "Neighbours: Rh has 4 V at 2.80 Å, 4 Sn at 2.80 Å and 4 Rh at 2.94 Å [cuboctahedron]. V has 8 Rh at 2.80 Å and 4 Sn at 2.94 Å [cuboctahedron]. Sn has 8 Rh at 2.80 Å and 4 V at 2.94 Å [cuboctahedron].", "Formation energy: −0.283 eV per atom, from fcc Rh (space group Fm-3m), bcc V (space group Im-3m) and grey Sn (space group Fd-3m).", "Magnetism: antiferromagnetic, with no net moment. Spins are opposed in 1/4 of the V–V pairs at 4.16 Å and in 3/4 at 4.76 Å. The moments within atomic spheres, whose radii are about 0.4 of each atom's shortest bond and so grow with it, are V ±1.36 μB.", "This is the lowest state found from eight collinear starts. On the structure relaxed from parallel spins, rougher runs with fewer k-points give the states these energies in meV per V, by the share of V–V pairs that are opposed: this order (1/4 at 4.16 Å, 3/4 at 4.76 Å and half at 7.47 Å), −7.3; none at 4.16 Å, half at 4.76 Å and all at 7.47 Å, −7.0; none at 4.16 Å, all at 4.76 Å and none at 7.47 Å, −1.2; half at 4.16 Å, half at 4.76 Å and all at 7.47 Å, −0.2; parallel, 0; all at 4.16 Å, half at 4.76 Å and all at 7.47 Å, +8.5. With each relaxed and with the full k-points, this state lies 7.9 meV per V below parallel spins. The list leaves out further states, from +15.9 up.", "By our own fit to the orders' energies, the couplings compete. So a non-collinear order, which this search leaves out, is likely to be lower.", "Band gap (BLYP): none, so it is a metal. The density of states at the Fermi level, averaged over about 0.1 eV, is 1.04 per eV per atom."]}, "run_times": {"this_calculation": ["BLYP single point, 10 runs: from 4 s (4 atoms, 600 k-points, light settings) to 26 s (16 atoms, 144 k-points, spin-polarised, light settings) on 4 vCPUs, summing to 90 s.", "BLYP single point, 4 runs (spin-polarised): from 25 s (8 atoms, 2,048 k-points) to 73 s (16 atoms, 1,024 k-points) on 16 vCPUs (Intel Xeon), summing to 2.8 min.", "BLYP relaxation (4 atoms, 600 k-points, spin-polarised, 5 steps): 10 s on 4 vCPUs (Intel Xeon).", "BLYP relaxation, 4 runs (spin-polarised): from 15 s (8 atoms, 2,048 k-points, 4 steps) to 4.2 min (16 atoms, 1,024 k-points, 4 steps) on 16 vCPUs, summing to 5.2 min.", "BLYP single point with band energies (16 atoms, 1,024 k-points, bands at 239 k-points, spin-polarised): 3.3 min on 16 vCPUs (Intel Xeon).", "Together these used 3.1 vCPU-hours."]}}